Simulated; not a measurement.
{"formula": "RbNa(O2)2", "space_group": "P-1", "property": "relaxed structure and formation energy", "method": {"name": "r²SCAN", "program": "dft", "known_error": "On oxides and halides in our tests, it missed measured formation enthalpies by 0.07 eV per atom and volumes by 1% on average. Its competing phases and elements may have used any of our builds. Put on one zero, their energies agreed within 0.13 meV per atom in nine of ten, but about one magnetic run in fifty ended in another state."}, "notes": ["The hull is built from a list of measured and predicted phases of these elements, in the same method. Most of those were relaxed by a learned potential and then loosely by DFT, which in a few left the potential's cell as it was.", "A label such as O1 counts that element's sites, in the structure's order.", "The formation energy is relative to bcc Rb, bcc Na and O₂ molecules.", "Where the moments lie on non-metals, the gap in r²SCAN can be far narrower than a hybrid functional's.", "r²SCAN can choose the wrong magnetic order, or give one to a crystal that really has none."], "caution": "Some of these results are doubtful; see the notes after them.", "values": {"formation_energy_eV_per_atom": -0.859, "energy_above_hull_meV_per_atom": 37, "cohesive_energy_eV_per_atom": 3.06, "band_gap_eV": 0.47, "gap_is_direct": false, "least_direct_gap_eV": 0.53, "density_g_per_cm3": 2.82, "volume_Å3_per_atom": 16.94, "magnetic_order": "ferromagnetic", "kind_of_order_is_decided_in_this_method": false, "net_moment_μB_per_formula_unit": 2.0, "dimensions_of_bonding": 3, "is_polar": false, "nearest_neighbours_Å": {"O–O": 1.33, "Na–O": 2.37, "Rb–O": 2.79}, "neighbours": {"Rb": "9 O at 2.79 to 3.23 Å [1 more O at 3.52 Å]", "Na": "7 O at 2.37 to 2.52 Å [2 more O at 3.10 to 3.18 Å]", "O1": "1 O at 1.34 Å, 1 Na at 2.41 Å and 3 Rb (1 at 2.79, 1 at 2.88 and 1 at 2.95 Å)", "O2": "1 O at 1.33 Å, 3 Na (1 at 2.47, 1 at 2.49 and 1 at 2.52 Å) and 1 Rb at 2.94 Å", "O3": "1 O at 1.34 Å, 2 Na at 2.39 and 2.46 Å and 2 Rb at 2.85 and 3.23 Å", "O4": "1 O at 1.33 Å, 1 Na at 2.37 Å and 3 Rb (1 at 2.81, 1 at 2.82 and 1 at 2.92 Å)"}, "shortest_distances_of_other_pairs_Å": {"Rb–Rb": 3.6, "Na–Na": 3.64, "Rb–Na": 3.83}, "lowest_mixture_of_other_formulas": [{"formula": "NaO2", "space_group": "Pnnm", "share_of_atoms": 0.5, "formation_energy_eV_per_atom": -0.856, "structure_is_from": "the Materials Project"}, {"formula": "RbO2", "space_group": "Immm", "share_of_atoms": 0.5, "formation_energy_eV_per_atom": -0.936, "structure_is_by_analogy": true}], "energy_above_that_mixture_meV_per_atom": 37}, "structure": {"cell": {"a": 4.361, "b": 6.748, "c": 7.326, "alpha": 101.63, "beta": 98.33, "gamma": 101.19}, "sites": [["Rb", "2i", 0.2411, 0.2463, 0.4564], ["Na", "2i", 0.1957, 0.7749, 0.0533], ["O", "2i", 0.1257, 0.5875, 0.2967], ["O", "2i", 0.2222, 0.0432, 0.8629], ["O", "2i", 0.2543, 0.4753, 0.1694], ["O", "2i", 0.375, 0.9898, 0.7222]], "relaxed_in": "r²SCAN", "before_relaxation": {"source": "a calculated one from the Alexandria database", "space_group": "C2/m", "cell": {"a": 8.206, "b": 3.758, "c": 7.498, "beta": 120.08}, "sites": [["Rb", "2a", 0, 0, 0], ["Na", "2c", 0, 0, 0.5], ["O", "4i", 0.3972, 0, 0.2443], ["O", "4i", 0.411, 0, 0.6535]]}}, "notes_on_the_results": {"notes": ["DFT reaches this structure both by itself and after a learned potential has taken the relaxation's first steps. No distortion of lower symmetry was looked for, except any that an order of spins or orbitals brings, so the crystal may be unstable against one.", "The crystal's relaxation began in space group C2/m with 6 atoms in the primitive cell, and didn't keep that symmetry.", "Through its 7 O, Na shares edges with 3 Na, and corners with 2 Na. That count leaves out Rb.", "Another structure of this formula, one from Alexandria in space group C2/m, lies 4 meV per atom above the crystal, which counts as a tie, and its volume is about 10% smaller.", "The magnetic order is undecided, since the lowest states are too close to rank with confidence.", "The gap depends on the order: in r²SCAN and on the same k-points, another state, with opposed spins and no net moment, has a gap that is 0.26 eV wider.", "The band gap is indirect, from the zone-boundary point k = (−0.5, 0.5, 0.5) to the zone-boundary point k = (0, 0, 0.5). Both edges of the gap belong to the minority spin. The least direct gap within one spin lies at a point near k = (−0.06, 0.17, 0.22). Here k is in the reciprocal axes of the conventional cell."]}, "run_times": {"relaxation_and_ground_state": ["The learned potential PET-MAD, first guess at the structure, which DFT may not use (6 atoms): 15 s on 4 vCPUs (AMD EPYC).", "r²SCAN single point, 20 runs (6 atoms): from 4 s (96 k-points, spin-polarised) to 36 s (400 k-points, spin-polarised) on 4 vCPUs, summing to 4.8 min.", "r²SCAN single point, 31 runs (spin-polarised): from 4 s (12 atoms, 192 k-points, light settings) to 2.9 min (24 atoms, 320 k-points) on 16 vCPUs, summing to 13 min.", "r²SCAN relaxation, 8 runs (spin-polarised): from 6 s (6 atoms, 400 k-points, 2 steps) to 78 s (24 atoms, 60 k-points, 15 steps) on 16 vCPUs, summing to 3.7 min.", "r²SCAN single point with band energies, 3 runs (12 atoms, 200 k-points, spin-polarised): from 20 s (bands at 59 k-points) to 43 s (bands at 293 k-points) on 16 vCPUs (Intel Xeon), summing to 85 s.", "Together these used 5.1 vCPU-hours."]}}